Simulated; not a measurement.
{"formula": "RaFeO3", "space_group": "R3m", "property": "band gap", "method": {"name": "HSE06, without phonons or spin–orbit coupling, but for the values that name the coupling", "program": "dft", "known_error": "In our tests on 44 magnetic insulators of 3d metals, HSE06 missed the measured gap, mostly an edge of absorption, by 0.7 eV on average, and was usually too wide."}, "notes": ["Whether the gap is direct is judged in the zone of the magnetic cell, which is twice as large as the crystal's primitive cell and folds its bands.", "That is with the moments along c, and is only an estimate, since a magnet's band edges may be other states in the two methods.", "The remaining notes are on the crystal's structure and ground state.", "Nearly all the compounds of Ra from which the hull is built are copies of like elements' compounds, so a missing competing phase is likelier than usual.", "r²SCAN+U can choose the wrong magnetic order, or give one to a crystal that really has none."], "caution": "The crystal's structure or ground state is in some doubt; see the notes after the results.", "structure": {"cell": {"a": 5.825, "c": 28.296}, "sites": [["Ra", "3a", 0, 0, 0], ["Ra", "3a", 0, 0, 0.1613], ["Ra", "3a", 0, 0, 0.4157], ["Ra", "3a", 0, 0, 0.5744], ["Fe", "3a", 0, 0, 0.2923], ["Fe", "3a", 0, 0, 0.693], ["Fe", "3a", 0, 0, 0.7866], ["Fe", "3a", 0, 0, 0.8787], ["O", "9b", 0.1642, 0.8358, 0.3274], ["O", "9b", 0.1917, 0.8083, 0.4978], ["O", "9b", 0.1456, 0.8544, 0.749], ["O", "9b", 0.156, 0.844, 0.9118]], "relaxed_in": "r²SCAN+U (U = 2.5 eV on Fe)", "starting_structure": "a guess, made by putting other elements into another crystal's structure, with its cell estimated from like compounds, by learned potentials and a fit to DFT's volumes"}, "values": {"band_gap_eV": 2.0, "gap_type": "indirect", "least_direct_gap_eV": 2.05, "band_gap_with_spin_orbit_eV": 1.96, "sizes_of_the_largest_moments_within_atomic_spheres_μB": {"Fe": 3.87}}, "ground_state": {"method": "r²SCAN+U", "program": "dft", "energy_above_hull_meV_per_atom": 0, "band_gap_eV": 1.09, "band_gap_with_spin_orbit_eV": 1.04, "magnetic_order": "antiferromagnetic"}, "notes_on_the_results": {"notes": ["The gap with spin–orbit coupling is HSE06's, less the 0.04 eV that the coupling takes from the gap in r²SCAN+U on this structure.", "The remaining notes are on the crystal's structure and ground state.", "The crystal's relaxation moved far from the starting structure."]}, "run_times": {"this_property": ["HSE06 single point with band energies (40 atoms, 16 k-points, bands at 3 k-points, spin-polarised): 2.9 min on 32 vCPUs (Intel Xeon)."]}}